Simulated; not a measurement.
{"formula": "InS", "space_group": "Pnnm", "property": "barrier to an atom's migration", "of": {"atom": "S", "mechanism": "interstitial", "path": "the easiest"}, "method": {"name": "HSE06 in a supercell, on paths from nudged elastic bands in the learned potential PET-MAD", "program": "The DFT code, with UPET 0.3.1 and ASE 3.30 for the paths", "known_error": "In our tests on 21 barriers of charged defects in insulators, nearly all of them vacancies, HSE06 missed the measured one by 0.16 eV on average and was too low in 17, where r²SCAN missed by 0.13 eV; none of those defects was neutral."}, "notes": ["The barrier is the least energy, above the lowest form of one isolated interstitial, at which the hops that were found join into an endless path. The energy to make the interstitial, its binding to other defects, and zero-point motion are left out.", "The supercell has 64 atoms and repeats every 12.3 Å, with the crystal's lattice held. The supercell is neutral, but its interstitial may pass charge to the crystal's bands, and a real one may be charged. The lattice is r²SCAN's, and HSE06's own could give another barrier.", "The potential's own figures, the hops' lengths and the size corrections come from structures that the learned potential PET-MAD relaxed and DFT didn't. The potential was trained on r²SCAN.", "Each energy has its own size correction, for the strain between the defect and its periodic copies, which the potential finds in a cell of 320 atoms.", "HSE06 samples the supercell's whole zone with one special k-point.", "For such a defect a potential can be much farther from DFT than for a simple ion in a salt.", "The search follows a limited number of forms and hops, and can miss a lower path.", "Fixed settings of the search for hops, unless a run says otherwise: BFGS relaxes the defect's forms to 0.015 eV/Å or for 150 steps, whichever comes first. Each hop is first relaxed halfway along, in up to 5 of the roomiest ways past the atoms in between. Only hops that may bear on a barrier, and a few more, get a band, by one of those ways. Another way gets one only if its middle lies below that band's top, so a lower way can be missed. A band starts with 5 to 9 images between its ends, and has springs of 1 eV/Å² and the improved tangent. FIRE moves it to 0.3 eV/Å or for 25 steps, and then, with its top image climbing and looser limits for the others, to 0.04 eV/Å or for 80 steps. A band that passes a resting place is split there. A top image that hasn't settled is then moved on its own, by BFGS. A hop is given up if its ends relax to other places, if over 0.12 eV/Å is left on its top image, or if an atom jumps over 2.2 Å between images. In a larger cell BFGS relaxes each form and saddle to 0.01 eV/Å or for 110 steps, with a saddle kept from moving along its unstable mode, or along its band if none is found. It counts as lost there if its fastest atom's distance to one of its 4 nearest neighbours changes by over 0.3 Å. Any band still running 120 minutes into the search is stopped, and so is any relaxation at 180 minutes.", "Fixed settings of the denser bands in PET-MAD: up to 12 hops that still have no saddle, and may decide the easiest path or the barrier that was asked for, get such bands from two starts, and keep the lower. Those have 7 to 35 images between their ends, whatever number the run has set, and springs of 5 eV/Å². FIRE moves them whole for up to 250 steps, and only then do their top images climb, by BFGS. They are given up 220 minutes into the search, and in this potential the search's other two limits on time are 180 minutes longer than usual.", "Fixed settings of DFT's correction of a hop: it takes up to 10 quasi-Newton steps, which start from the potential's force constants and move no atom over 0.2 Å. They end once the next is predicted to change the energy by under 0.02 eV, or 0.06 after the last that is allowed, and that change is added. A saddle whose first forces reach 0.15 eV/Å (rms) is also tested by a step off it, if any step is left. HSE06 takes its own such steps after the semilocal functional's, from that one's geometry and force constants wherever it has settled the cell.", "The remaining notes are on the crystal's structure and ground state.", "The gap in r²SCAN is typically 20 to 30% too narrow, by our tests."], "caution": "Some of these results are doubtful; see the notes after them.", "structure": {"cell": {"a": 4.706, "b": 10.657, "c": 3.964}, "sites": [["In", "4g", 0.124, 0.1194, 0], ["S", "4g", 0.042, 0.6552, 0]], "relaxed_in": "r²SCAN", "starting_structure": "a calculated one from the Materials Project"}, "values": {"barrier_eV": 1.04, "path_crosses_the_crystal": "along c", "hops_calculated_in_DFT": [{"between": "form A and form A", "length_Å": 2.51, "saddle_above_the_lowest_form_eV": 1.04}, {"between": "form A and form B", "length_Å": 1.66, "saddle_above_the_lowest_form_eV": 1.04}, {"between": "form A and form E", "atoms_move_in_step": false, "atoms_move_by_Å": [1.9, 1.12], "saddle_above_the_lowest_form_eV": 1.04}, {"between": "form B and form E", "atoms_move_by_Å": [1.12, 0.88], "saddle_above_the_lowest_form_eV": 1.05}, {"between": "form A and form C", "atoms_move_in_step": false, "atoms_move_by_Å": [2.61, 0.77], "saddle_above_the_lowest_form_eV": 1.18}, {"between": "form C and form C", "atoms_move_by_Å": [0.91, 0.91], "saddle_above_the_lowest_form_eV": 1.19}], "neighbours_of_the_moving_atom": {"at_the_limiting_saddle": "2 In at 2.48 to 2.59 Å and 1 S at 2.23 Å", "nearest_other_atom_there": "S at 3.02 Å", "nearest_In_there_had_they_not_moved": "2.23 to 2.49 Å"}, "size_correction_in_the_barrier_eV": 0.08, "by_the_learned_potential_alone": {"barrier_eV": 1.06, "energies_along_the_limiting_hop_without_size_correction_eV": [0.0, 0.0, 0.0, 0.0, 0.01, 0.01, 0.06, 0.17, 0.36, 0.66, 0.97, 0.93, 0.87, 0.82, 0.81, 0.81, 0.83, 0.89, 0.96, 0.85, 0.52, 0.25, 0.1, 0.03, 0.0], "limiting_hop_bows_by_Å": 1.7}}, "ground_state": {"method": "r²SCAN", "program": "dft", "energy_above_hull_meV_per_atom": 0, "magnetic_order": "none"}, "notes_on_the_results": {"notes": ["As the potential relaxes it, without DFT, the interstitial can rest in several forms. Form A is at (0.91, 0.03, 0.21), with 2 In at 2.33 Å and 3 S at 3.05 to 3.45 Å. Form B, which is 0.87 eV higher, is at (0.21, 0.40, 0.00), with 2 In at 2.74 Å and 1 S at 2.02 Å. Form C, which is 0.95 eV higher, is a pair of S atoms 2.03 Å apart, in place of one on a site of S. Form D, which is 0.97 eV higher, is a pair of S atoms 2.02 Å apart, in place of one on a site of S. Form E, which is 0.97 eV higher, is a pair of S atoms 2.05 Å apart, in place of one on a site of S.", "The path also needs 1 other kind of hop, with a lower saddle, which this calculation left to the potential.", "In the potential, and before any correction for the cell's size, the limiting hop has a resting place on the way, 0.17 eV below the saddle.", "For comparison, r²SCAN by the DFT code puts the limiting saddle 0.95 eV above the same form of the interstitial, with the same correction for the cell's size, where HSE06 has 1.04. r²SCAN's forces were already small for the interstitial, which it left as the potential had relaxed it.", "The interstitial and the saddle were both started with a spin, and ended with none.", "On the interstitial as the potential had relaxed it, HSE06 found forces of 0.09 eV/Å (rms), and took 1 step, which moved atoms by up to 0.04 Å. On the saddle as r²SCAN had relaxed it, HSE06 found forces of 0.08 eV/Å (rms), and took 1 step, which moved atoms by up to 0.05 Å.", "Of 40 candidate hops, the potential has a finished band for 26. The search dropped 11 of the 40 beforehand, for lying over about 5 eV halfway or for sliding to another resting place. With no correction for the cell's size, it has the limiting hop's top at 0.97 eV. The lowest hops that this calculation left to the potential are one from form A to form A, of 1.01 Å in the ab plane, with its top at 0.01 eV; one from form A to form A, of 1.66 Å along c, at 0.11 eV; one from form C to form E, in which 2 atoms move together, by 1.17 and 0.81 Å, at 0.98 eV. Those with no finished band include one from form A to form E, in which 2 atoms move, by 2.54 and 0.95 Å, whose roughly relaxed middle lies at 1.23 eV.", "HSE06's barrier was sought only for the easiest path. In the semilocal functional, the easiest path takes 0.95 eV, and joining hops into one network in all three directions takes 1.56 eV, by a calculation that rests partly on structures which only the potential relaxed.", "In the supercell the potential has 0.97 eV for the saddle that limits its own easiest path, and on the same structures, with no atom moved, a second potential, PET-OMat, has 0.74 eV.", "The remaining notes are on the crystal's structure and ground state.", "The crystal's relaxation began in space group P2_1/c with 8 atoms in the primitive cell, and ended within 0.03 Å of the higher symmetry of space group Pnnm."]}, "run_times": {"this_property": ["HSE06 single point, 15 runs: from 5 s (8 atoms, 24 k-points) to 4.5 min (65 atoms, 1 k-point, spin-polarised) on 16 vCPUs, summing to 44 min.", "r²SCAN single point (8 atoms, 24 k-points): 5 s on 4 vCPUs (Intel Xeon).", "r²SCAN single point, 12 runs (65 atoms, 1 k-point, spin-polarised): 13 to 39 s each on 16 vCPUs, summing to 4.1 min.", "The learned potential PET-MAD, relaxations and nudged elastic bands for an interstitial's hops, then single points of the smaller cell in PET-OMat (65 atoms, at least 26 paths, minima and saddles relaxed again with 321 atoms): 2.8 h on 16 vCPUs (AMD EPYC).", "The learned potential PET-MAD, finite-difference Hessian to precondition DFT's steps, 7 runs (65 atoms): 41 to 61 s each on 4 vCPUs, summing to 5.8 min.", "Together these used 57 vCPU-hours."]}}